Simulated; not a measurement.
{"formula": "Cs2BiCu3F12", "space_group": "R-3m", "property": "electric field gradients and quadrupole couplings", "method": {"name": "r²SCAN+U (U = 3 eV on Cu)", "program": "dft", "known_error": "In our tests on 74 crystals, none a known magnet or with a U, 83 quadrupole couplings lay typically 10% from the measured ones, but small ones can be far off, and in four salts with nearly degenerate d orbitals Fe's Mössbauer splittings were mostly 1.6 to 3 times too large."}, "notes": ["The gradients are for atoms at rest. Vzz is the tensor's principal value of largest size. A coupling is the size of eQVzz/h, for the isotope's tabulated quadrupole moment Q (Stone, IAEA, INDC(NDS)-0833, 2021, and for Bi arXiv:2503.19488). A site's number counts its element's sites in the structure's order. The gradients are calculated with harder PAW data than usual, which can change the gradients at elements other than Bi by about a tenth.", "Spin–orbit coupling is left out, which can move the gradients at and beside Bi. In our tests it moved some heavy elements' by next to nothing, and Bi's in Bi₂Se₃ by over half.", "The remaining notes are on the crystal's structure and ground state.", "In our tests on five chlorides and bromides, the gap in r²SCAN with a U was up to 1.5 eV too narrow. We have tested no fluoride, whose gap may be several eV too narrow.", "r²SCAN+U can choose the wrong magnetic order, or give one to a crystal that really has none.", "Where Cu is beyond divalent, the gap and the moments can be false: r²SCAN with a U gave both to LaCuO₃, whose films are paramagnetic metals (Wang et al., arXiv:2504.07369, 2025)."], "caution": "The crystal's structure or ground state is in some doubt; see the notes after the results.", "values": {"sites": {"Cs": {"Vzz_1e21_V_per_m2": -0.59, "asymmetry": 0.3, "isotope": "133Cs", "quadrupole_coupling_size_MHz": 0.049, "highest_NQR_line_MHz": 0.01}, "Bi": {"Vzz_1e21_V_per_m2": 8.64, "asymmetry": 0.04, "Vzz_axis": "along c", "isotope": "209Bi", "quadrupole_coupling_size_MHz": 88.2, "highest_NQR_line_MHz": 14.7}, "Cu": {"Vzz_1e21_V_per_m2": -22.4, "asymmetry": 0.06, "isotope": "63Cu", "quadrupole_coupling_size_MHz": 119, "highest_NQR_line_MHz": 59.7}, "F1": {"Vzz_1e21_V_per_m2": 12.3, "asymmetry": 0.24}, "F2": {"Vzz_1e21_V_per_m2": 11.0, "asymmetry": 0.17}}}, "structure": {"cell": {"a": 7.213, "c": 20.475}, "sites": [["Cs", "6c", 0, 0, 0.3982], ["Bi", "3a", 0, 0, 0], ["Cu", "9d", 0.5, 0, 0.5], ["F", "18h", 0.1295, 0.8705, 0.1757], ["F", "18h", 0.1451, 0.8549, 0.9438]], "relaxed_in": "r²SCAN+U (U = 3 eV on Cu)", "starting_structure": "a calculated one from the Alexandria database"}, "ground_state": {"method": "r²SCAN+U", "program": "dft", "energy_above_hull_meV_per_atom": 23, "magnetic_order": "antiferromagnetic", "kind_of_order_is_decided_in_this_method": false}, "notes_on_the_results": {"notes": ["By Löwdin's projections, Bi's p orbital along the axis of Vzz holds 0.44 electrons, and the two across it 0.44 each on average. These counts move charge from anions to cations, so they compare only between sites with like neighbours, and to about 0.03 electron. In our tests an imbalance of under 0.2 electron followed the gradient poorly.", "The gradients are those of the magnetic state, whose order, uneven filling of the orbitals or slight distortion can give a site a gradient or an asymmetry that the structure's symmetry forbids. Where it makes a site's atoms differ, the largest is given. Vzz runs from +11.3 to +12.3 at F1 and from +10.6 to +11.0 at F2. An NQR line leaves out the hyperfine field of that order, which would split it.", "The remaining notes are on the crystal's structure and ground state.", "The magnetic order is undecided, since the lowest states are too close to rank with confidence.", "The gap depends on the order: in r²SCAN+U and on the same k-points, another state, with a net moment of 2.0 μB per formula unit, has a gap that is 0.13 eV narrower.", "In its magnetic order, a distortion shifts atoms by up to 0.03 Å, which is averaged out in the structure that is given.", "The electrons with a U may settle in several states, and this is the lowest that a search found in this cell.", "The ground state's band edges weren't searched for again with spin–orbit coupling, so its gap with that may be too wide."]}, "run_times": {"this_property": ["r²SCAN+U single point with electric field gradients (36 atoms, 64 k-points, spin-polarised, 800 eV cutoff): 6.9 min on 16 vCPUs (Intel Xeon).", "r²SCAN+U single point (36 atoms, 64 k-points, spin-polarised): 95 s on 16 vCPUs (Intel Xeon).", "Together these used 2.3 vCPU-hours."]}}